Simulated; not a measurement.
{"formula": "Sc4MgO", "space_group": "C2/c", "property": "relaxed structure and formation energy", "method": {"name": "r²SCAN", "program": "dft", "known_error": "On alloys and other crystals with few anions or none in our tests, it missed measured formation enthalpies by 0.05 eV per atom and volumes by 1.5% on average. Its competing phases and elements may have used one too. Put on one zero, their energies agreed within 0.13 meV per atom in nine of ten, but about one magnetic run in fifty ended in another state."}, "notes": ["A learned potential took the relaxation's first steps, and DFT finished it. No distortion of lower symmetry was looked for, except any that an order of spins or orbitals brings, so the crystal may be unstable against one.", "The hull is built from a list of measured and predicted phases of these elements, in the same method. Most of those were relaxed by a learned potential and then loosely by DFT, which in a few left the potential's cell as it was.", "In our tests the cohesive energies of 22 transition metals missed by 0.4 eV per atom on average, and a compound carries its elements' errors in proportion.", "The states at the Fermi level are averaged over about 0.1 eV.", "A label such as Sc1 counts that element's sites, in the structure's order.", "The formation energy is relative to hcp Sc (ferromagnetic in r²SCAN, unlike the real metal; the moments lower it by about 40 meV per atom), hcp Mg and O₂ molecules.", "Our list of phases has no other structure of this formula, so none was compared."], "caution": "Some of these results are doubtful; see the notes after them.", "structure": {"cell": {"a": 14.339, "b": 5.546, "c": 6.218, "beta": 104.82}, "sites": [["Sc", "8f", 0.1066, 0.0739, 0.9415], ["Sc", "8f", 0.2039, 0.4322, 0.6688], ["Mg", "4e", 0, 0.4179, 0.25], ["O", "4c", 0.25, 0.25, 0]], "relaxed_in": "r²SCAN", "before_relaxation": {"source": "a calculated one from the Alexandria database", "space_group": "C2/c", "cell": {"a": 14.285, "b": 5.616, "c": 6.172, "beta": 104.67}, "sites": [["Sc", "8f", 0.1041, 0.0775, 0.9435], ["Sc", "8f", 0.2063, 0.4235, 0.6652], ["Mg", "4e", 0, 0.4123, 0.25], ["O", "4c", 0.25, 0.25, 0]]}}, "values": {"formation_energy_eV_per_atom": -1.036, "energy_above_hull_meV_per_atom": 67, "cohesive_energy_eV_per_atom": 4.48, "band_gap_eV": 0.0, "states_at_fermi_level_per_eV_per_atom": 0.88, "unenhanced_sommerfeld_coefficient_mJ_per_K2_per_mol_of_atoms": 2.09, "density_g_per_cm3": 3.06, "volume_Å3_per_atom": 19.92, "magnetic_order": "ferromagnetic", "kind_of_order_is_decided_in_this_method": false, "net_moment_μB_per_formula_unit": 1.82, "dimensions_of_bonding": 3, "is_polar": false, "nearest_neighbours_Å": {"Sc–O": 2.22, "Sc–Mg": 3.2}, "neighbours": {"Sc1": "1 O at 2.22 Å, 9 Sc at 3.07 to 3.42 Å and 3 Mg (1 at 3.20, 1 at 3.28 and 1 at 3.34 Å)", "Sc2": "2 O at 2.24 Å (137° apart), 10 Sc at 3.07 to 3.41 Å and 2 Mg at 3.20 and 3.38 Å", "Mg": "10 Sc at 3.20 to 3.38 Å and 2 Mg at 3.24 Å [anticuboctahedron]", "O": "6 Sc (2 at 2.22 and 4 at 2.24 Å) [OSc₆ octahedron]"}, "lowest_mixture_of_other_formulas": [{"formula": "Sc3MgO", "space_group": "Pm-3m", "share_of_atoms": 0.833, "formation_energy_eV_per_atom": -1.324, "structure_is_from": "OQMD"}, {"formula": "Sc", "share_of_atoms": 0.167}], "energy_above_that_mixture_meV_per_atom": 67}, "notes_on_the_results": {"notes": ["The relaxed crystal is itself among the listed phases, one from Alexandria.", "The magnetic order is undecided, since the lowest states are too close to rank with confidence. DFT often gives a metal weak moments that the real one lacks, so this one's may not be real."]}, "run_times": {"relaxation_and_ground_state": ["The learned potential PET-MAD, first guess at the structure, which DFT may not use (12 atoms): 11 s on 4 vCPUs (AMD EPYC).", "r²SCAN single point, 7 runs (spin-polarised): from 7 s (12 atoms, 162 k-points, light settings) to 50 s (24 atoms, 80 k-points, light settings) on 16 vCPUs, summing to 3.1 min.", "r²SCAN single point, 7 runs: from 13 s (12 atoms, 162 k-points, light settings) to 90 s (12 atoms, 160 k-points, spin-polarised, light settings) on 4 vCPUs, summing to 6.5 min.", "r²SCAN single point, 2 runs (spin-polarised): 4 s (12 atoms, 405 k-points) and 4 s (24 atoms, 120 k-points, light settings) on one H100 GPU.", "r²SCAN relaxation, 2 runs (12 atoms, 200 k-points, 6 steps): 4 s and 5 s (spin-polarised) on one H100 GPU.", "r²SCAN single point with band energies (12 atoms, 405 k-points, bands at 258 k-points, spin-polarised): 49 s on 16 vCPUs (Intel Xeon).", "Together these used 90 vCPU-minutes and 17 s of an H100."]}}